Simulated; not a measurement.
{"material": "Pm-3m Pd₃Sn(111) on Pm-3m ScPt₃(111)", "family": "joints between two conductors", "design": {"substrate": "ScPt3", "film": "Pd3Sn", "fit": 1}, "method": "One abrupt interface between two stoichiometric slabs in vacuum, at 0 K, with the film strained to the substrate. Indices are on the axes of each space group's standard setting. Each crystal was relaxed beforehand in r²SCAN+rVV10 in VASP. The learned potential PET-MAD ranked its faces and endings, and with D3 chose the arrangement, and but for magnetic metals and some other magnets set the film's thinning and inner displacements and each slab's far face, which DFT holds as they are. r²SCAN+rVV10 in our DFT code (PAW, 480 eV, dipole correction) relaxed up to 6 Å on each side of the interface, and the same atoms of each slab alone, for up to three pairs of endings. The values are those of the pair with the highest work of separation less the cost of its two cuts, which is the potential's less what the bare slabs gain in DFT.", "check_against_measurements": {"summary": "The works were compared with published values for 30 pairs. The 6 pairs of solid elements, whose values rest on estimated surface energies, were 0.27 J/m² off (root mean square), but the 24 of a metal on a carbide, nitride or boride, mostly measured as liquid drops and then raised by 28% (the median by which the solid metals' calculated surface energies exceed their liquids' measured surface tensions), were 1.3 J/m² too high on average, and their differences hardly beat predicting none (1.15 against 1.26 J/m²). The work functions of 41 faces, nearly all of elements, were 0.31 eV off, and 0.11 eV too low on average. Works between other compounds, and the distance, are unchecked. About a fifth of the library was added after this comparison: most of its magnets, ordered alloys and semimetals, every crystal of over 24 atoms, and those with Pr, Nd or a noble gas.", "properties": {"work of separation": {"bar": "missed, with an error in a change of 1.18 J/m², against a bar of 0.45 and 1.44 for predicting no change", "least_change_taken_as_resolved": "1.45 J/m²"}, "contact potential": {"bar": "missed, with an error in a change of 0.41 eV, against a bar of 0.30 and 0.82 for predicting no change", "least_change_taken_as_resolved": "0.45 eV"}}}, "warnings": ["Nothing tests how far the two crystals would react in time, or whether this interface could be grown. Other faces, endings or oxygen contents can give very different values."], "substrate": {"formula": "ScPt3", "space_group": "Pm-3m", "lattice_lengths_A": [3.973, 3.973, 3.973], "face": "(111)", "cells_in_the_ending": 1, "outer_planes_before_relaxing": "ScPt₃, ScPt₃ at 2.3 Å", "on_the_relaxed_bare_face": "each element's outermost atom lies at a depth of 0.0 Å for Sc and 0.1 Å for Pt", "bare_work_function_eV": 4.93}, "film": {"formula": "Pd3Sn", "space_group": "Pm-3m", "lattice_lengths_A": [3.993, 3.993, 3.993], "face": "(111)", "cells_in_the_ending": 1, "outer_planes_before_relaxing": "Pd₃Sn, Pd₃Sn at 2.3 Å", "on_the_relaxed_bare_face": "each element's outermost atom lies at a depth of 0.0 Å for Sn and 0.0 Å for Pd", "note": "The lattice lengths are the unstrained crystal's, and the bare levels the strained film's.", "bare_work_function_eV": 4.75}, "fit": "1 cell of Pd₃Sn(111) on 1 of ScPt₃(111), with [01-1] along [10-1], in 27.3 Å² and 44 atoms; the film is strained by −0.5% and −0.5% in the plane and +0.6% along its normal", "values": {"work_of_separation_J_per_m2": 3.68, "shortest_distance_across_A": 2.82, "contact_potential_eV": -0.18}, "standard_errors": {}, "definitions": {"work_of_separation_J_per_m2": "The energy to part the interface into two relaxed slabs, with the film still strained.", "shortest_distance_across_A": "The shortest distance between an atom of the substrate and one of the film.", "contact_potential_eV": "The film's work function less the substrate's, on the bare faces that join."}, "search": ["the learned potential PET-MAD, with D3's dispersion, relaxed 32 placings, and has a work of separation of 3.82 J/m² for this one", "ScPt₃ ends, before relaxing and in one cell of its face, in ScPt₃, ScPt₃ at 2.3 Å", "Pd₃Sn ends, before relaxing and in one cell of its face, in Pd₃Sn, Pd₃Sn at 2.3 Å"], "other_endings": [], "bonding": "shortest distance across 2.82 Å (Sn–Pt, the film's atom first); contacts within 1.17 times their covalent radii and 0.7 Å of both atoms' shortest: Sn–Pt 11.0 per nm² at 2.82–2.83 Å, Pd–Pt 21.9 per nm² at 2.82 Å, Pd–Sc 11.0 per nm² at 2.82–2.83 Å", "structure": {"cell_A": [[5.619, 0.0, 0.0], [-2.81, 4.866, 0.0], [0.0, 0.0, 36.0]], "symbols": "Sc Pt Pt Pt Sc Pt Pt Pt Sc Pt Pt Pt Sc Pt Pt Pt Sc Pt Pt Pt Sc Pt Pt Pt Pd Pd Pd Sn Pd Pd Pd Sn Pd Pd Pd Sn Pd Pd Pd Sn Pd Pd Pd Sn", "substrate_atoms": 24, "positions_from_the_learned_potential_A": [[2.81, 1.63, 6.51], [-1.38, 4.04, 6.53], [-0.0, 1.66, 6.54], [1.38, 4.04, 6.53], [-0.0, 3.25, 8.78], [4.21, 0.82, 8.81], [2.81, 3.24, 8.81], [1.41, 0.82, 8.82], [0.0, 0.0, 11.09], [1.4, 2.43, 11.09], [2.81, 0.0, 11.09], [4.21, 2.43, 11.09], [2.81, 1.62, 13.38], [-1.4, 4.06, 13.38], [-0.0, 1.62, 13.38], [1.4, 4.06, 13.38], [-0.0, 3.24, 15.66], [4.21, 0.81, 15.66], [2.81, 3.24, 15.65], [1.41, 0.81, 15.66], [-2.81, 4.86, 17.9], [1.4, 2.43, 17.94], [0.0, 4.86, 17.94], [-1.4, 2.43, 17.94], [2.81, 3.23, 29.39], [1.41, 0.8, 29.39], [4.21, 0.8, 29.4], [-0.0, 3.23, 29.49], [-0.0, 1.62, 27.13], [1.4, 4.04, 27.14], [-1.4, 4.05, 27.13], [2.81, 1.62, 27.16], [0.0, 4.86, 24.84], [4.22, 2.42, 24.84], [1.41, 2.42, 24.84], [2.81, 4.86, 24.84], [2.81, 3.24, 22.54], [1.4, 0.8, 22.54], [4.21, 0.8, 22.53], [0.0, 3.24, 22.57], [0.0, 1.62, 20.24], [1.41, 4.05, 20.23], [-1.4, 4.05, 20.24], [2.81, 1.62, 20.24]], "relaxed_positions_A": [[2.81, 1.63, 6.51], [-1.38, 4.04, 6.53], [-0.0, 1.66, 6.54], [1.38, 4.04, 6.53], [-0.0, 3.25, 8.78], [4.21, 0.82, 8.81], [2.81, 3.24, 8.81], [1.41, 0.82, 8.82], [0.0, 0.0, 11.09], [1.4, 2.43, 11.09], [2.81, 0.0, 11.09], [4.21, 2.43, 11.09], [2.81, 1.62, 13.38], [-1.4, 4.06, 13.38], [0.0, 1.62, 13.38], [1.4, 4.06, 13.38], [0.0, 3.24, 15.67], [4.22, 0.81, 15.66], [2.82, 3.24, 15.66], [1.41, 0.81, 15.66], [-2.8, 4.86, 17.94], [1.39, 2.44, 17.93], [0.01, 4.85, 17.94], [-1.39, 2.44, 17.94], [2.81, 3.24, 29.41], [1.41, 0.81, 29.41], [4.21, 0.81, 29.41], [-0.0, 3.24, 29.51], [-0.01, 1.63, 27.15], [1.39, 4.05, 27.15], [-1.4, 4.05, 27.15], [2.81, 1.62, 27.17], [-0.0, 4.86, 24.86], [4.21, 2.43, 24.86], [1.4, 2.43, 24.86], [2.81, 4.86, 24.86], [2.81, 3.24, 22.55], [1.4, 0.81, 22.55], [4.21, 0.81, 22.55], [-0.0, 3.24, 22.57], [0.01, 1.61, 20.25], [1.42, 4.05, 20.25], [-1.4, 4.05, 20.25], [2.81, 1.62, 20.24]], "largest_force_eV_per_A": 0.017}, "run_times": ["structure search with the learned potential PET-MAD and D3 (44 atoms): 107 s on 16 vCPUs (AMD EPYC).", "r²SCAN+rVV10 relaxation of a slab in our DFT code, 3 runs (20 to 44 atoms): 38 to 88 s each on 16 vCPUs (AMD EPYC, Intel Xeon).", "r²SCAN+rVV10 single point of a slab in our DFT code, 3 runs (20 to 44 atoms): 31 to 144 s each on 16 vCPUs (AMD EPYC, Intel Xeon)."]}